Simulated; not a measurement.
{"material": "LaZn on 4H-SiC(000-1)", "family": "contacts to silicon carbide", "design": {"semiconductor": "4H-SiC", "face": "(000-1)", "contact": "LaZn"}, "name": "LaZn on 4H-SiC(000-1)", "semiconductor": "4H-SiC", "semiconductor_face": "(000-1)", "contact": "LaZn", "contact_structure": "relaxed from COD 9008827", "contact_space_group": "Pm-3m", "spin": "none, so any magnetic order is left out", "terminating_element": null, "segregated_element": null, "method": "Periodic cells of alternating semiconductor and contact, each with two interfaces and its own orientation of the contact, which takes the strain. The learned potential PET-MAD chose each cell's endings and arrangement. Our DFT code then relaxed all but the semiconductor's middle in r²SCAN (PAW, 480 eV). A barrier joins r²SCAN's Fermi level to the bulk's HSE06 band edges through the electrostatic potential in that middle, with spin–orbit coupling in the valence edge. It is the named face's, and the interface energy is the mean of that face's and the opposite one's. The interface energy is against the bulk semiconductor and the strained contact, whose strain energy is the learned potential's, at the chemical potentials given, which are in the middle of any range that is left free, and against the pure element for any added atoms. That with no reservoir has each cell at the potentials that favour it least, of those that the two crystals allow. A relaxation has settled once its forces are under 0.12 eV/Å and the next step promises under 0.03 eV, or once they are under 0.35 eV/Å and two steps have gained under 0.03 eV.", "check_against_measurements": {"summary": "This method failed its comparison with measurements on such contacts. Against 8 published barriers of cleanly laid or reacted contacts on bare 6H-SiC, it was 0.39 eV off (root mean square), and 0.18 eV too high on average. Seven more, on oxygen-covered 3C-SiC, were 0.71 eV too low. Over all 15, the difference between two contacts was 0.51 eV off, which is worse than the 0.41 eV of predicting none, and had the right sign in only 12 of 23 pairs that differ by 0.2 eV or more. Most compounds, and interface energies, are unchecked. The calculated gaps are 0.11 to 0.14 eV under the measured ones in Hara's thesis (Kyoto University). So these values are this method's, and aren't known to be a real contact's.", "properties": {}}, "notes": ["on this polar face the barrier is rough, as the potential's slope in the semiconductor's middle is followed in a straight line to the face", "every interface is clean and at 0 K; the search lets the outer 3 to 4 Å of each crystal mix, which for a reactive metal can take up most or all of the contact, as that may be only 11 Å thick", "the search is short and can miss the lowest arrangement, and the barriers have no image lowering or band bending", "the k-mesh is shifted to leave out the zone's centre, so states at a band's very edge aren't sampled; a negative barrier means that the Fermi level lies in the band, and its size is rough", "VASP supplied the band edges' small steps from the k-mesh to the true extrema, and the spin–orbit shift", "the search could add or remove outer atoms, so the element that meets the contact needn't be the one that usually ends this face"], "electron_barrier_eV": 2.06, "hole_barrier_eV": 1.08, "hse06_band_gap_eV": 3.14, "interface_energy_J_per_m2": 1.54, "interface_energy_with_no_reservoir_J_per_m2": 1.86, "values_are": "means over the cells", "cells_without_a_result": 0, "barrier_standard_error_eV": 0.19, "barrier_standard_error_is": "from the 0.27 eV by which such a contact's cells usually scatter", "chemical_potentials_against_the_elements_eV": {"Si": -0.36, "C": -0.36, "La": -0.34, "Zn": -0.34}, "cells": [{"contact_face": "(111)", "contact_strains_percent": [0.4, 0.4], "area_angstrom2": 24.6, "formula": "C23La7Si24Zn6", "electron_barrier_eV": 2.16, "hole_barrier_eV": 0.98, "interface_energy_J_per_m2": 1.44, "rough_electron_barrier_at_the_opposite_face_eV": 1.35, "k_mesh": [6, 6, 1], "largest_force_eV_per_angstrom": 0.116, "relaxation_settled": true, "thickest_mixed_layer_angstrom": 0.0, "contact_atoms": 13, "contact_atoms_over_3.6_angstrom_from_the_semiconductors": 7, "structure_from_the_learned_potential": {"lattice_angstrom": [[4.614, 2.664, 0.0], [-4.614, 2.664, 0.0], [-1.436, 1.721, 34.502]], "species": ["Zn", "La", "Zn", "La", "Si", "C", "Si", "Si", "C", "C", "C", "Si", "Si", "Si", "Si", "C", "C", "C", "Si", "Si", "Si", "C", "C", "C", "Si", "Si", "Si", "C", "C", "C", "Si", "Si", "Si", "C", "C", "C", "Si", "Si", "Si", "C", "C", "C", "Si", "Si", "Si", "C", "C", "C", "Si", "Si", "C", "La", "Zn", "La", "Zn", "La", "Zn", "La", "Zn", "La"], "cartesian_positions_angstrom": [[-1.588, 3.75, -13.873], [1.436, 3.748, -12.934], [-0.171, 1.136, -11.189], [-1.758, 3.798, -10.493], [1.037, 3.785, -10.043], [-1.763, 1.102, -9.831], [-1.554, 0.949, -7.977], [0.073, 3.565, -7.836], [3.083, 1.797, -7.361], [-0.021, 1.779, -7.251], [1.567, 4.447, -7.173], [1.485, 0.864, -7.873], [-0.006, 1.774, -5.353], [1.546, 4.442, -5.32], [-1.539, 4.443, -5.388], [1.543, 0.899, -4.728], [-1.532, 0.878, -4.722], [-0.008, 3.553, -4.73], [1.538, 0.888, -2.832], [-1.538, 0.888, -2.832], [0.0, 3.552, -2.832], [-1.538, 2.664, -2.209], [0.0, 0.0, -2.209], [1.538, 2.664, -2.209], [-1.538, 2.664, -0.315], [0.0, 0.0, -0.315], [1.538, 2.664, -0.315], [1.538, 0.888, 0.315], [-1.538, 0.888, 0.315], [0.0, 3.552, 0.315], [1.538, 0.888, 2.203], [-1.538, 0.888, 2.203], [0.0, 3.552, 2.203], [0.0, 1.776, 2.826], [1.538, 4.44, 2.826], [-1.538, 4.44, 2.826], [-0.001, 1.776, 4.728], [1.536, 4.439, 4.728], [-1.537, 4.439, 4.727], [1.539, 0.888, 5.35], [-1.539, 0.887, 5.352], [-0.002, 3.551, 5.357], [3.034, 3.526, 7.253], [1.539, 0.932, 7.252], [0.034, 3.525, 7.266], [0.003, -0.003, 7.825], [-1.539, 2.658, 7.841], [1.536, 2.662, 7.886], [0.046, 0.059, 9.689], [-1.597, 2.578, 9.715], [-0.779, 3.992, 10.594], [1.522, 2.651, 10.582], [4.57, 2.637, 12.259], [-1.497, 2.766, 12.946], [1.618, 2.834, 14.154], [0.06, 0.139, 15.315], [-1.486, 2.794, 16.268], [1.585, 2.796, 17.474], [0.039, 0.139, 18.456], [-1.497, 2.804, 19.559]]}, "structure_relaxed_in_r2scan": {"lattice_angstrom": [[4.614, 2.664, 0.0], [-4.614, 2.664, 0.0], [-1.382, 1.733, 34.56]], "species": ["Zn", "La", "Zn", "La", "Si", "C", "Si", "Si", "C", "C", "C", "Si", "Si", "Si", "Si", "C", "C", "C", "Si", "Si", "Si", "C", "C", "C", "Si", "Si", "Si", "C", "C", "C", "Si", "Si", "Si", "C", "C", "C", "Si", "Si", "Si", "C", "C", "C", "Si", "Si", "Si", "C", "C", "C", "Si", "Si", "C", "La", "Zn", "La", "Zn", "La", "Zn", "La", "Zn", "La"], "cartesian_positions_angstrom": [[-1.646, 3.716, -13.995], [1.354, 3.701, -12.91], [-0.147, 1.09, -11.128], [-1.768, 3.758, -10.545], [1.043, 3.796, -10.022], [-1.756, 1.08, -9.826], [-1.544, 0.942, -7.958], [0.062, 3.567, -7.826], [3.085, 1.798, -7.338], [-0.013, 1.787, -7.255], [1.568, 4.455, -7.184], [1.489, 0.876, -7.886], [-0.004, 1.776, -5.351], [1.55, 4.446, -5.325], [-1.537, 4.444, -5.378], [1.543, 0.898, -4.727], [-1.532, 0.882, -4.722], [-0.002, 3.556, -4.73], [1.538, 0.888, -2.832], [-1.538, 0.888, -2.832], [0.0, 3.552, -2.832], [-1.538, 2.664, -2.209], [0.0, 0.0, -2.209], [1.538, 2.664, -2.209], [-1.538, 2.664, -0.315], [0.0, 0.0, -0.315], [1.538, 2.664, -0.315], [1.538, 0.888, 0.315], [-1.538, 0.888, 0.315], [0.0, 3.552, 0.315], [1.538, 0.888, 2.203], [-1.538, 0.888, 2.203], [0.0, 3.552, 2.203], [0.0, 1.776, 2.826], [1.538, 4.44, 2.826], [-1.538, 4.44, 2.826], [-0.001, 1.778, 4.725], [1.536, 4.441, 4.725], [-1.539, 4.442, 4.724], [1.538, 0.89, 5.349], [-1.538, 0.891, 5.348], [-0.004, 3.554, 5.356], [3.034, 3.535, 7.243], [1.537, 0.937, 7.244], [0.035, 3.533, 7.259], [-0.0, 0.007, 7.828], [-1.541, 2.666, 7.842], [1.537, 2.668, 7.901], [0.031, 0.065, 9.679], [-1.595, 2.59, 9.702], [-0.774, 3.992, 10.611], [1.532, 2.661, 10.583], [4.572, 2.595, 12.259], [-1.489, 2.755, 12.915], [1.622, 2.82, 14.105], [0.072, 0.124, 15.257], [-1.497, 2.777, 16.286], [1.579, 2.796, 17.41], [0.032, 0.126, 18.471], [-1.497, 2.801, 19.614]]}}, {"contact_face": "(100)", "contact_strains_percent": [0.4, -3.4], "area_angstrom2": 41.0, "formula": "C43La12Si40Zn9", "electron_barrier_eV": 1.96, "hole_barrier_eV": 1.18, "interface_energy_J_per_m2": 1.65, "rough_electron_barrier_at_the_opposite_face_eV": 1.5, "depth_of_the_deepest_atom_whose_bonding_differs_from_the_bulks_angstrom": 5.1, "k_mesh": [6, 4, 1], "largest_force_eV_per_angstrom": 0.077, "relaxation_settled": true, "thickest_mixed_layer_angstrom": 0.0, "contact_atoms": 21, "contact_atoms_over_3.6_angstrom_from_the_semiconductors": 13, "structure_from_the_learned_potential": {"lattice_angstrom": [[4.614, 2.664, 0.0], [-6.152, 5.327, 0.0], [-2.574, 1.372, 34.948]], "species": ["Zn", "Zn", "Zn", "La", "La", "C", "La", "C", "C", "Si", "C", "Si", "Si", "C", "C", "C", "Si", "C", "Si", "Si", "Si", "Si", "Si", "Si", "C", "C", "C", "C", "C", "Si", "Si", "Si", "Si", "Si", "C", "C", "C", "C", "C", "Si", "Si", "Si", "Si", "Si", "C", "C", "C", "C", "C", "Si", "Si", "Si", "Si", "Si", "C", "C", "C", "C", "C", "Si", "Si", "Si", "Si", "Si", "C", "C", "C", "C", "C", "Si", "Si", "Si", "Si", "Si", "C", "C", "C", "C", "C", "Si", "Si", "Si", "Si", "Si", "C", "C", "C", "C", "C", "La", "La", "La", "Zn", "Zn", "Zn", "La", "La", "La", "Zn", "Zn", "Zn", "La", "La", "La"], "cartesian_positions_angstrom": [[-0.841, 5.538, -12.893], [1.836, 1.496, -12.7], [-1.746, 2.049, -12.943], [-3.348, 4.494, -11.088], [-1.885, 7.665, -10.464], [1.883, 1.454, -10.25], [0.536, 3.418, -10.747], [-2.055, 2.891, -9.736], [3.126, 4.345, -9.743], [1.817, 1.07, -8.41], [-4.388, 4.493, -8.574], [-2.798, 3.61, -8.114], [3.223, 3.735, -7.881], [3.296, 1.878, -7.406], [0.235, 1.842, -7.336], [-1.395, 4.585, -7.228], [-1.053, 6.475, -7.414], [1.689, 4.598, -7.203], [0.17, 3.685, -7.793], [0.063, 1.792, -5.407], [-4.693, 4.398, -5.328], [-3.071, 7.113, -5.41], [1.574, 4.478, -5.34], [-1.536, 4.444, -5.332], [1.554, 0.88, -4.767], [-3.089, 3.569, -4.724], [-1.598, 6.197, -4.665], [3.111, 3.561, -4.758], [0.022, 3.56, -4.733], [1.538, 0.888, -2.832], [-3.076, 3.552, -2.832], [-1.538, 6.215, -2.832], [3.076, 3.552, -2.832], [0.0, 3.552, -2.832], [-3.076, 5.327, -2.209], [-1.538, 2.664, -2.209], [0.0, 5.327, -2.209], [0.0, 0.0, -2.209], [1.538, 2.664, -2.209], [-3.076, 5.327, -0.315], [-1.538, 2.664, -0.315], [0.0, 5.327, -0.315], [0.0, 0.0, -0.315], [1.538, 2.664, -0.315], [1.538, 0.888, 0.315], [-3.076, 3.552, 0.315], [-1.538, 6.215, 0.315], [3.076, 3.552, 0.315], [0.0, 3.552, 0.315], [1.538, 0.888, 2.203], [-3.076, 3.552, 2.203], [-1.538, 6.215, 2.203], [3.076, 3.552, 2.203], [0.0, 3.552, 2.203], [0.0, 1.776, 2.826], [-4.614, 4.44, 2.826], [-3.076, 7.103, 2.826], [1.538, 4.44, 2.826], [-1.538, 4.44, 2.826], [-0.0, 1.778, 4.727], [-4.611, 4.438, 4.726], [-3.074, 7.104, 4.724], [1.535, 4.439, 4.726], [-1.539, 4.437, 4.726], [1.54, 0.888, 5.35], [-3.076, 3.548, 5.36], [-1.536, 6.211, 5.35], [3.073, 3.554, 5.349], [-0.003, 3.552, 5.361], [-1.533, 6.203, 7.242], [3.069, 3.559, 7.242], [1.54, 0.888, 7.241], [-0.004, 3.555, 7.262], [-3.073, 3.541, 7.261], [4.607, 2.658, 7.818], [-3.073, 5.319, 7.857], [1.535, 2.667, 7.862], [-1.534, 2.661, 7.883], [0.001, 5.327, 7.884], [4.578, 2.64, 9.7], [-3.103, 5.336, 9.76], [1.537, 2.632, 9.768], [-1.5, 2.654, 9.814], [0.01, 5.362, 9.816], [-4.64, 6.196, 10.342], [-1.552, 6.242, 10.406], [3.095, 3.526, 10.411], [-3.052, 3.544, 10.443], [0.007, 3.571, 10.45], [1.606, 4.035, 12.414], [-1.894, 4.738, 12.417], [0.474, 0.321, 12.552], [2.757, 1.663, 14.448], [0.36, 6.16, 14.505], [-0.621, 2.619, 14.548], [1.644, 3.924, 16.432], [0.528, 0.305, 16.432], [-2.013, 4.86, 16.374], [-0.67, 2.67, 18.246], [2.775, 1.67, 18.304], [0.338, 6.072, 18.332], [1.658, 3.881, 20.34], [0.472, 0.365, 20.117], [-2.029, 4.8, 20.185]]}, "structure_relaxed_in_r2scan": {"lattice_angstrom": [[4.614, 2.664, 0.0], [-6.152, 5.327, 0.0], [-2.675, 1.466, 34.899]], "species": ["Zn", "Zn", "Zn", "La", "La", "C", "La", "C", "C", "Si", "C", "Si", "Si", "C", "C", "C", "Si", "C", "Si", "Si", "Si", "Si", "Si", "Si", "C", "C", "C", "C", "C", "Si", "Si", "Si", "Si", "Si", "C", "C", "C", "C", "C", "Si", "Si", "Si", "Si", "Si", "C", "C", "C", "C", "C", "Si", "Si", "Si", "Si", "Si", "C", "C", "C", "C", "C", "Si", "Si", "Si", "Si", "Si", "C", "C", "C", "C", "C", "Si", "Si", "Si", "Si", "Si", "C", "C", "C", "C", "C", "Si", "Si", "Si", "Si", "Si", "C", "C", "C", "C", "C", "La", "La", "La", "Zn", "Zn", "Zn", "La", "La", "La", "Zn", "Zn", "Zn", "La", "La", "La"], "cartesian_positions_angstrom": [[-0.771, 5.477, -12.914], [2.082, 1.311, -12.655], [-1.584, 1.939, -12.839], [-3.114, 4.261, -10.938], [-1.808, 7.756, -10.488], [2.068, 1.362, -10.307], [0.711, 3.323, -10.777], [-1.418, 3.25, -9.38], [3.173, 4.549, -9.884], [1.871, 1.017, -8.445], [-4.378, 4.417, -8.615], [-2.751, 3.647, -8.014], [3.184, 3.725, -7.982], [3.286, 1.868, -7.419], [0.183, 1.814, -7.359], [-1.437, 4.634, -7.104], [-1.054, 6.482, -7.398], [1.599, 4.548, -7.324], [-0.041, 3.63, -7.827], [0.051, 1.775, -5.432], [-4.696, 4.411, -5.308], [-3.081, 7.114, -5.415], [1.546, 4.461, -5.391], [-1.546, 4.462, -5.274], [1.546, 0.89, -4.759], [-3.096, 3.551, -4.731], [-1.603, 6.216, -4.642], [3.091, 3.564, -4.78], [0.015, 3.55, -4.734], [1.538, 0.888, -2.832], [-3.076, 3.552, -2.832], [-1.538, 6.215, -2.832], [3.076, 3.552, -2.832], [0.0, 3.552, -2.832], [-3.076, 5.327, -2.209], [-1.538, 2.664, -2.209], [0.0, 5.327, -2.209], [0.0, 0.0, -2.209], [1.538, 2.664, -2.209], [-3.076, 5.327, -0.315], [-1.538, 2.664, -0.315], [0.0, 5.327, -0.315], [0.0, 0.0, -0.315], [1.538, 2.664, -0.315], [1.538, 0.888, 0.315], [-3.076, 3.552, 0.315], [-1.538, 6.215, 0.315], [3.076, 3.552, 0.315], [0.0, 3.552, 0.315], [1.538, 0.888, 2.203], [-3.076, 3.552, 2.203], [-1.538, 6.215, 2.203], [3.076, 3.552, 2.203], [0.0, 3.552, 2.203], [0.0, 1.776, 2.826], [-4.614, 4.44, 2.826], [-3.076, 7.103, 2.826], [1.538, 4.44, 2.826], [-1.538, 4.44, 2.826], [0.0, 1.777, 4.724], [-4.612, 4.439, 4.724], [-3.074, 7.104, 4.721], [1.536, 4.44, 4.723], [-1.538, 4.437, 4.723], [1.541, 0.89, 5.35], [-3.076, 3.55, 5.356], [-1.536, 6.212, 5.348], [3.074, 3.554, 5.348], [-0.0, 3.552, 5.357], [-1.534, 6.206, 7.238], [3.07, 3.559, 7.238], [1.542, 0.89, 7.24], [-0.001, 3.556, 7.254], [-3.072, 3.546, 7.254], [4.61, 2.661, 7.823], [-3.07, 5.322, 7.861], [1.537, 2.67, 7.864], [-1.533, 2.663, 7.874], [0.002, 5.33, 7.875], [4.583, 2.644, 9.696], [-3.11, 5.342, 9.764], [1.537, 2.625, 9.77], [-1.507, 2.653, 9.792], [0.004, 5.36, 9.795], [-4.64, 6.197, 10.367], [-1.55, 6.243, 10.416], [3.096, 3.529, 10.418], [-3.059, 3.538, 10.443], [-0.004, 3.571, 10.448], [1.579, 4.063, 12.377], [-1.877, 4.692, 12.388], [0.449, 0.296, 12.548], [2.683, 1.627, 14.533], [0.383, 6.182, 14.558], [-0.578, 2.63, 14.607], [1.7, 3.958, 16.388], [0.438, 0.231, 16.415], [-1.981, 4.895, 16.38], [-0.57, 2.653, 18.178], [2.639, 1.625, 18.296], [0.38, 6.11, 18.288], [1.684, 3.958, 20.26], [0.453, 0.28, 20.137], [-1.98, 4.816, 20.12]]}}], "notes_on_the_results": {"notes": ["the search could add or remove atoms at the chemical potentials given, as if from a reservoir, and the interface energy includes what that gained; had the two crystals been their only source, with pure elements left over, the same cells would give 1.86 J/m², or less if those elements reacted in turn"]}, "run_times": ["structure search with the learned potential PET-MAD, 2 runs (60 to 104 atoms): 254 to 444 s each on 16 vCPUs (AMD EPYC, Intel Xeon).", "r²SCAN relaxation in our DFT code, 2 runs (60 to 104 atoms): 83 to 106 s each on 16 vCPUs (Intel Xeon).", "r²SCAN single point in our DFT code (60 atoms): 188 s on 16 vCPUs (Intel Xeon).", "r²SCAN single point in our DFT code (104 atoms): 75 s on 16 vCPUs (Intel Xeon)."]}